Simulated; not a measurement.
{"formula": "PdSe2", "space_group": "C2/c", "property": "effective masses", "method": {"name": "r²SCAN without spin–orbit coupling or phonons, as the bare bands' conductivity masses, averaged over each edge's carriers at 300 K", "program": "The DFT code and BoltzTraP2 26.3.1"}, "notes": ["A carrier's mass is the harmonic mean over directions.", "The distance to the next band is the least at one k-point, among the states within 0.1 eV of the edge.", "Coordinates of k are in the reciprocal axes of the conventional cell."], "caution": "Some of these results are doubtful; see the notes after them.", "structure": {"cell": {"a": 10.95, "b": 4.184, "c": 6.712, "beta": 124.91}, "sites": [["Pd", "4c", 0.25, 0.25, 0], ["Se", "8f", 0.109, 0.1623, 0.556]], "relaxed_in": "r²SCAN", "starting_structure": "a calculated one from the Open Quantum Materials Database"}, "values": {"electron_mass_mₑ": 0.22, "electron_masses_by_direction_mₑ": {"at 25° from a": 0.1, "along b": 0.31, "at 25° from the normal to the ab plane": 0.96}, "electron_density_of_states_mass_mₑ": 1.2, "effective_density_of_conduction_states_at_300_K_per_cm3": 3.1e+19, "conduction_bottom_at": "near k = (0.46, 0.47, −0.11)", "distance_to_the_next_conduction_band_eV": 0.59, "hole_mass_mₑ": 0.62, "hole_masses_by_direction_mₑ": {"along b": 0.41, "along a": 0.48, "normal to the ab plane": 3.4}, "hole_density_of_states_mass_mₑ": 1.5, "effective_density_of_valence_states_at_300_K_per_cm3": 4.6e+19, "valence_top_at": "near k = (0, 0, 0.17)", "distance_to_the_next_valence_band_eV": 0.31}, "ground_state": {"method": "r²SCAN", "program": "dft", "energy_above_hull_meV_per_atom": 0, "magnetic_order": "none"}, "notes_on_the_results": {"notes": ["The gap of these bands, 0.14 eV, is well under HSE06's with spin–orbit coupling, 0.70, so a light band's mass is probably too light.", "The remaining notes are on the crystal's structure and ground state.", "In r²SCAN, a gap as narrow as this crystal's is often half the real one, or less."], "on_the_method": {"known_error": "These bands' gap is far from HSE06's, which our tests don't cover, and a light band's mass can then be off by a factor of two or more."}}, "run_times": {"this_property": ["r²SCAN single point with band energies, 2 runs (6 atoms, 192 k-points): 6 s (bands at 2 k-points) and 8 s (bands at 116 k-points) on 4 vCPUs (AMD EPYC).", "r²SCAN single point with band energies, 4 runs (6 atoms, 192 k-points): from 5 s (bands at 252 k-points) to 10 s (bands at 320 k-points) on 16 vCPUs, summing to 28 s.", "BoltzTraP2, band interpolation and Boltzmann transport (6 atoms, 3 bands, 600 irreducible k-points): 9 s on 4 vCPUs (AMD EPYC).", "Together these used 9.0 vCPU-minutes."]}}